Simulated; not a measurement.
{"fragment": "AlH(CH3)2", "formula": "AlC2H7", "covered_by": "acac*, 4 in the cell, or 2.2 a nm²", "abbreviations": {"acac": "acetylacetonate, C5H7O2"}, "face": "θ-CuAl₂(001)", "about": "Part of a network of reactions for the thermal atomic layer deposition of CuAl2 on itself. The slab was cut from the crystal at rev-vdW-DF2's lattice (a = 6.044, c = 4.870 Å), and is 7.1 Å thick, with its lowest 55% of atoms held and Al outermost. In rev-vdW-DF2 it had the lowest surface energy of 29 endings of 9 low-index faces that aren't polar, each in its smallest cell, at chemical potentials midway between those of the film's equilibria with its two neighbouring solids. In rev-vdW-DF2's tests of this slab with Cl, CO and an adatom, a finer k-mesh than the energies' moved an energy of adsorption by up to 0.07 eV (5.8%), a wider cell (where the site was the same) by 0.02 eV (1.8%), and more held layers by 0.10 eV (8.0%), where the percentages are of those energies' mean size. The film is taken to be this form of the crystal, though it may grow in another, or be amorphous.", "method": "Plane-wave PAW DFT in our DFT code. rev-vdW-DF2 made the structures and vibrations, from starts that learned potentials proposed, and r²SCAN+rVV10, optB88-vdW and RPBE are single points on those structures. optB88-vdW is close kin to rev-vdW-DF2, so their agreement shows little. RPBE has no dispersion, so it binds large fragments too weakly, to the slab and to each other. A star marks what is adsorbed. Energies are electronic, with no zero-point energy unless they say so. PET-MAD ran with D3 dispersion. The slab is Al80Cu30, with its lowest 60 atoms held, in a cell of 1.83 nm² by 27.5 Å, with a dipole correction. Its k-mesh is 2×2 shifted for structures and 3×3 for energies, which are extrapolated from a Gaussian smearing of 0.2 eV. Each energy had a search for lower electronic states. rev-vdW-DF2's also tested for a magnet, and the other methods have spin only where it found one. In a bond or a structure the slab's atoms are marked (s) and the layer's (l), and z is from the slab's highest atom under the layer alone. Atoms count as bonded within 1.22 times the sum of their covalent radii plus 0.1 Å, and hollows of different stacking aren't told apart. Wavenumbers are with the slab held still, so by the reduced mass the stretch of a bond to one of its atoms is too low, by up to about half where that atom is much the lighter. The layer is held still too, so the stretch of a heavy atom's bond to one of its light atoms can be several times too low. The layer's copies are spectators, and whatever the equation names is added to them. Every structure has that same count, which stay whole on the slab but are arranged anew, and its energy is taken against the layer alone, as its own search arranged it, which needn't be the lowest way. What is added can squeeze the spectators into the rest of a small cell, which can cost more than on a wide face at this coverage. Only a metal atom that is added, bare or in a complex, may bond to spectators, and not if one of its ligands is their like. Any other bond to one counts as another species, and so as another step. Whether such a layer would form, or last at a process's temperature, isn't tested here.", "the_layer_alone_in_rev-vdW-DF2": {"copies_by_their_bonds": {"C to 1 Al; O to 1 Al; O to 2 Al": 4}}, "known_errors": ["Against 9 binding energies of H, O and small molecules on Ru, Rh and Ir, derived from measurements, the mean absolute error was 0.33 eV (29% of the mean size) in rev-vdW-DF2, 0.49 (43%) in r²SCAN+rVV10, 0.33 (29%) in optB88-vdW and 0.29 (25%) in RPBE. In rev-vdW-DF2, all of them were too strong. RPBE's error is mostly that of NH₃ and two alkanes, which it binds too weakly or not at all. In rev-vdW-DF2, 7 differences between them of over 0.2 eV (0.61 on average) were 25% off, and 100% had the right sign. So rev-vdW-DF2 missed our pass mark (0.2 eV and 25%, with differences under 50% off and 85% right in sign). Trends between faces are barely tested. No measured case had a halogen, a precursor or a large ligand, or was on Mo or a compound.", "In all 26 whole reactions that were checked against tabulated enthalpies (of metal halides, carbonyls and RuO₄), all four methods put the way from the gaseous precursor to the film too far uphill, by a mean 1.6 to 1.9 eV a molecule (47% to 57% of the mean size). Their spread doesn't show this error, and how it's shared among the steps is unknown.", "That check is of clean faces. Among spectators only two values were checked, water's binding among O on Ru and CO's barrier to burning among O on Rh (with 0.44 of a layer, against the measured 0.5), and the mean absolute error was 0.18 eV (20% of the mean size) in rev-vdW-DF2, 0.33 (37%) in r²SCAN+rVV10, 0.18 (21%) in optB88-vdW and 0.27 (30%) in RPBE. These are too few for a pass.", "A lower arrangement may exist. A fragment that is no step's reactant has seldom had such a start.", "Of 161 random states and tops on covered faces, a search twice as long from another seed found one lower by over 0.1 eV for 29 (18%), by 1.12 eV at most, and only a higher one for 25. It found one for 1 of the 2 that had none.", "In 14 random cases with no spin in the narrower cells, VASP's r²SCAN+rVV10 gave the saddles' heights over their two ends within 0.008 eV of this program's on average (1.0% of their mean size), and 0.04 eV at worst."], "search": "The learned potential PET-MAD relaxed 112 starts, and then 64 changes to the lowest. The starts brought the free molecule down onto the layer or into a hole in it, or took its poses from the clean face, so a lower form may lie behind a barrier. Some were set aside, as a spectator broke up (2 starts); it broke up (1 start). Another learned potential relaxed the lowest again. DFT relaxed 4 of the proposed structures.", "reaction": "AlH(CH3)2(g) → AlH(CH3)2*", "its_energy_eV": {"covered": {"rev-vdW-DF2": -1.42, "r²SCAN+rVV10": -1.65, "optB88-vdW": -1.46, "RPBE": -0.37, "range": "1.28 eV, 104% of their mean size (0.23 eV without RPBE)", "signs": "agree"}, "clean": {"rev-vdW-DF2": -1.53, "r²SCAN+rVV10": -1.71, "optB88-vdW": -1.57, "RPBE": -0.97}}, "rise_from_the_clean_face_eV": {"rev-vdW-DF2": 0.11, "r²SCAN+rVV10": 0.06, "optB88-vdW": 0.11, "RPBE": 0.6, "range": "0.54 eV, 245% of their mean size (0.05 eV without RPBE)", "signs": "agree"}, "entrance": "PET-MAD pressed the molecule through the layer onto the slab and lifted it off in several ways, and DFT relaxed only the highest point of the lowest one or two, with the height of its centre held and springs that keep its bonds from stretching far, which can raise it. A point whose layer then moved by over 0.8 Å is passed over, so the easiest way in may be lower. It lay 3.2 Å from the slab, and at -0.42 eV against the free molecule in rev-vdW-DF2. So no clear barrier over the gas was seen, but the potential may hide one further in. The layer moved by up to 0.8 Å in that relaxation, so a point further in may lie higher.", "in_rev-vdW-DF2": {"bonded": "Al to 3 Al and 1 Cu; C to 1 Al; H to 1 Al", "bonded_on_the_clean_face": "Al to 3 Al; H to 1 Al", "bonds_to_the_slab_Å": {"Al1–Cu(s)": [2.52], "Al1–Al(s)": [2.72, 2.73, 2.99], "C6–Al(s)": [2.23], "H10–Al(s)": [1.77]}, "own_bonds_Å": {"Al1–C2": 1.98, "Al1–C6": 2.17, "Al1–H10": 1.73}, "bader_charge_e": -0.38, "bader_charges_e": {"Al1": 2.0, "C2": -0.7, "C6": -0.88}, "work_function_eV": {"the_layer_alone": 3.4, "with_it": 3.39}, "wavenumbers_cm-1": "87 102 136 147 157 180 206 232 266 388 529 600 602 637 657 667 1163 1170 1193 1347 1377 1380 1393 1408 2885 2922 2928 2988 2999 3028", "to_the_nearest_spectators_Å": ["H10–H(l) 2.53", "H3–H(l) 2.65", "H10–H(l) 2.86"], "structure_Å": "Al1 0.00 0.00 1.36; C2 0.68 1.05 2.90; H3 1.48 1.75 2.63; H4 1.07 0.38 3.69; H5 -0.16 1.62 3.33; C6 -0.04 -2.01 2.18; H7 -0.37 -3.06 2.05; H8 0.91 -2.05 2.74; H9 -0.83 -1.60 2.84; H10 -1.71 0.24 1.36; Cu(s) 0.35 -0.06 -1.14; Al(s) 0.27 -2.36 0.00; Al(s) 0.10 2.40 -0.41; Al(s) -2.16 -0.29 -0.28; H(l) -3.64 -0.88 2.56; H(l) 0.60 4.20 2.15; H(l) -3.18 2.01 3.06"}, "notes": ["Some of the clean face's values are from a cell of another width."], "notes_on_the_results": {"doubts": ["AlH(CH3)2*, with the layer, moves an atom of the slab by about 1.09 Å, so it doesn't simply lie on the face as that was cut."]}, "run_times": ["a search for a fragment's layers with the learned potential PET-MAD (250 atoms): 6,349 s on 16 vCPUs (AMD EPYC).", "anneals by molecular dynamics, and relaxations with a learned potential, and not DFT (166 atoms): 135 s on one shared H100.", "relaxations with a learned potential, and not DFT, 2 runs (166 to 176 atoms): 2 to 4 s each on one shared H100.", "rev-vdW-DF2 relaxation of a slab in our DFT code, 9 runs (166 to 176 atoms): 133 to 841 s each on 16 vCPUs (AMD EPYC, Intel Xeon).", "rev-vdW-DF2 single point on a slab in our DFT code, with a search for lower electronic states, 6 runs (166 to 176 atoms): 69 to 560 s each on 16 vCPUs (AMD EPYC, Intel Xeon).", "a search for a fragment's poses with the learned potential PET-MAD (120 atoms): 1,030 s on 16 vCPUs (AMD EPYC).", "a search for a fragment's poses among spectators with the learned potential PET-MAD (176 atoms): 4,087 s on 16 vCPUs (AMD EPYC).", "r²SCAN+rVV10 single point on a slab in our DFT code, with a search for lower electronic states, 4 runs (166 to 176 atoms): 192 to 391 s each on 16 vCPUs (AMD EPYC, Intel Xeon).", "optB88-vdW single point on a slab in our DFT code, with a search for lower electronic states, 4 runs (166 to 176 atoms): 76 to 236 s each on 16 vCPUs (AMD EPYC, Intel Xeon).", "RPBE single point on a slab in our DFT code, with a search for lower electronic states, 4 runs (166 to 176 atoms): 63 to 116 s each on 16 vCPUs (AMD EPYC).", "rev-vdW-DF2 force constants of an adsorbate by finite differences in our DFT code, 2 runs (176 atoms): 1,287 to 1,737 s each on 16 vCPUs (Intel Xeon).", "rev-vdW-DF2 relaxation with a molecule's height held in our DFT code, with the learned potential PET-MAD choosing the steps, 2 runs (176 atoms): 171 to 969 s each on 16 vCPUs (Intel Xeon)."]}